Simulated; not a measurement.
{"formula": "TiMo3Mn2B4", "space_group": "Amm2", "property": "magnetic moments under pressure", "method": {"name": "r²SCAN, from cells of slightly less and more volume with the shape and atoms relaxed, at 0 K", "program": "dft", "known_error": "In our tests of r²SCAN on three strongly magnetic metals, the net moment's fall with pressure was within 12% of the measured one in two of them, but three times too small in YFe₂, and in 29 crystals whose d ln m/d ln V was 1 or more, another meta-GGA found no magnetic order in half, and typically differed by a factor of two in the rest."}, "notes": ["The remaining notes are on the crystal's structure and ground state.", "r²SCAN can give a metal moments that are too large, or that the real one lacks, and can choose the wrong order."], "values": {"log_moment_slope_with_log_volume": 1.84, "hydrostatic_bulk_modulus_GPa": 248}, "structure": {"cell": {"a": 3.165, "b": 8.159, "c": 8.248}, "sites": [["Ti", "2a", 0, 0, 0], ["Mo", "2a", 0, 0, 0.3577], ["Mo", "4d", 0, 0.1776, 0.6785], ["Mn", "4e", 0.5, 0.2481, 0.9277], ["B", "2b", 0.5, 0, 0.5662], ["B", "2b", 0.5, 0, 0.7883], ["B", "4e", 0.5, 0.1101, 0.1777]], "relaxed_in": "r²SCAN", "starting_structure": "a calculated one, made by putting other elements into a structure from the Materials Project or the Crystallography Open Database and relaxing it with the learned potential PET-OMat"}, "ground_state": {"method": "r²SCAN", "program": "dft", "energy_above_hull_meV_per_atom": 24, "magnetic_order": "antiferromagnetic"}, "notes_on_the_results": {"notes": ["With 2% less and more volume (steps of 0.02 in ln V), and the shape and atoms relaxed, in the same magnetic order, the pressure changes by +5.18 and −4.75 GPa, which is a bulk modulus of 248 GPa. Each 1% of volume changes a by 0.29%, b by 0.34% and c by 0.36%.", "The integral of the spin density's size, which is 0.69 μB per atom, changes by −3.72% when squeezed and by +3.63% when stretched, so d ln m/d ln V is 1.84."]}, "run_times": {"this_property": ["r²SCAN relaxation in a fixed cell, 6 runs (20 atoms, 400 k-points, spin-polarised): from 50 s (2 steps) to 95 s (4 steps) on 16 vCPUs (AMD EPYC), summing to 7.4 min."]}}